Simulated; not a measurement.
{"formula": "SrNi3Rh4O12", "space_group": "Im-3", "property": "electric field gradients and quadrupole couplings", "method": {"name": "r²SCAN+U (U = 2.4 eV on Ni)", "program": "our DFT code", "known_error": "In our tests on 74 crystals, none a known magnet or with a U, 83 quadrupole couplings lay typically 10% from the measured ones, but small ones can be far off, and in four salts with nearly degenerate d orbitals Fe's Mössbauer splittings were mostly 1.6 to 3 times too large."}, "notes": ["The gradients are for atoms at rest. Vzz is the tensor's principal value of largest size. A coupling is the size of eQVzz/h, for the isotope's tabulated quadrupole moment Q (Stone, IAEA, INDC(NDS)-0833, 2021).", "The gradient at Ni is less sure than the known error says. In our repeats of gradients over 0.3 × 10²¹ V/m² that passed our other checks, our DFT code's and VASP's sizes differed by over a quarter at 17 of 48 sites of Ni and 12 of 44 of Ir, against 4% of all others.", "The gradients are those of the magnetic state, whose order, uneven filling of the orbitals or slight distortion can give a site a gradient or an asymmetry that the structure's symmetry forbids. Where it makes a site's atoms differ, the largest is given. An NQR line leaves out the hyperfine field of that order, which would split it.", "The remaining notes are on the crystal's structure and ground state.", "r²SCAN+U can choose the wrong magnetic order, or give one to a crystal that really has none."], "caution": "Some of these results are doubtful; see the notes after them.", "structure": {"cell": {"a": 7.464}, "sites": [["Sr", "2a", 0, 0, 0], ["Ni", "6b", 0, 0.5, 0.5], ["Rh", "8c", 0.25, 0.25, 0.25], ["O", "24g", 0, 0.1777, 0.3117]], "relaxed_in": "r²SCAN+U (U = 2.4 eV on Ni)", "starting_structure": "a calculated one from the Open Quantum Materials Database"}, "values": {"sites": {"Sr": {"Vzz_1e21_V_per_m2": 0.0}, "Ni": {"Vzz_1e21_V_per_m2": 19.3, "asymmetry": 0.14, "isotope": "61Ni", "quadrupole_coupling_size_MHz": 75.5, "highest_NQR_line_MHz": 37.9}, "Rh": {"Vzz_1e21_V_per_m2": 3.73, "asymmetry": 0.0}, "O": {"Vzz_1e21_V_per_m2": -10.2, "asymmetry": 0.73, "Vzz_axis": "along ⟨110⟩", "isotope": "17O", "quadrupole_coupling_size_MHz": 6.3, "highest_NQR_line_MHz": 1.74}}}, "ground_state": {"method": "r²SCAN+U", "program": "our DFT code", "energy_above_hull_meV_per_atom": 87, "magnetic_order": "ferrimagnetic", "kind_of_order_is_decided_in_this_method": false}, "notes_on_the_results": {"notes": ["By Löwdin's projections, O's p orbital along the axis of Vzz holds 1.81 electrons, and the two across it 1.58 each on average. These counts move charge from anions to cations, so they compare only between sites with like neighbours, and to about 0.03 electron. In our tests such counts followed large changes of a gradient, but not always those of about 10%.", "At Ni and Rh, a coarser mesh of k-points may change the gradient by up to a quarter, or by 0.04 × 10²¹ V/m² where it is small.", "The remaining notes are on the crystal's structure and ground state.", "The magnetic order is undecided, since the lowest states are too close to rank with confidence.", "The electrons with a U may settle in several states, and this is the lowest that a search found in this cell.", "The crystal comes out as a metal with its U, which suits insulators: a U favours moments, and an order of charges or orbitals that would open a gap can be missed.", "The ground state leaves out spin–orbit coupling, which is strong on Rh, and can change or remove the moments, and with them the order and any gap."]}, "run_times": {"this_property": ["Our DFT code, r²SCAN+U single point with electric field gradients, 2 runs (20 atoms, spin-polarised): 31 s (8×8×8 k-mesh) and 41 s (864 k-points) on 16 vCPUs (Intel Xeon).", "Our DFT code, r²SCAN+U single point (20 atoms, 8×8×8 k-mesh, spin-polarised): 27 s on 16 vCPUs (AMD EPYC).", "Together these used 26 vCPU-minutes."]}}